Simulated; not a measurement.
{"material": "amorphous CaO on monolayer WSe₂", "family": "amorphous insulators on monolayer channels", "design": {"channel": "WSe2", "host": "Ca", "guest": null, "share": 0.5, "nitrogen": 0}, "what": "one periodic stack of partly crystallised CaO and monolayer WSe₂, with two interfaces", "formula": "Ca66W12H8O70Se24", "method": "A stack is periodic, with one perfect trigonal prismatic sheet of 12 formula units between the two faces of a film of the insulator. The film was melted and quenched alone by the learned potential PET-MAD, with every mass set to 25 u, and four hydrogens on each face, which extra anions balance (two H₂O in an oxide). Restraints kept it within 21 Å, the anions apart, and each hydrogen on an anion near its face. That potential, with D3's dispersion, laid the sheet on the film and set the stack's height. Then r²SCAN+rVV10 relaxed its atoms for up to about eight steps at Γ, and r²SCAN at one other k-point lined up the sheet and the film's middle by the potentials at their atoms. The insulator's edges are medians over 6 cells of the glass alone, which PET-MAD quenched and r²SCAN relaxed. They are from PBE0 with 1/ε∞ of exact exchange, in one snapshot of PET-MAD's zero-point and 300 K vibrations. The sheet is cut from the 2H crystal, as r²SCAN+rVV10 relaxes that. Its edges are the free sheet's in HSE06, each moved as spin–orbit coupling moves r²SCAN's. The code is our DFT code, but for the crystal, the spin–orbit shifts and the glass's ε∞, which are VASP's.", "check_against_measurements": {"summary": "This method failed its check, against 20 barriers for holes by photoemission on MoS₂ and WS₂ of one or more layers. A change of insulator was 1.31 eV off (root mean square), where 0.5 was allowed and predicting no change gives 1.28. The values were 1.0 eV off, and the worst, one each of TiO₂ and ZnO, 2.5 eV. Three changes of channel on silica were 0.95 eV off, against 0.57. Six conduction edges by internal photoemission were from 0.4 eV too low to 1.4 eV too high. These figures are from before hydrogen was tethered to the anions in the melt. The channel's gap, which the barrier for electrons subtracts, is unchecked, as are the density, the permittivity and the bonds.", "properties": {}}, "caveats": ["The barriers rest on the dipoles of the film's faces, which the potential and the assumed amount of hydrogen set, and the standard errors leave that out. The potential feels no long-range field, and nothing keeps a film unpolarised. So a stack's barriers are for the film's middle, between faces whose own can differ by 2 eV. An insulator that is grown on a sheet may meet it quite differently, and its screening of the sheet's gap isn't included.", "A stack has a gap if r²SCAN gives it over 0.3 eV at its one k-point. The others are averaged in, and the mean is unsound if they are the majority.", "By our own rule, a cell is partly crystallised if its cations' strongest Bragg peak is over half a perfect crystal's. Glassy ones have 0.15 to 0.4 of it, and some lie between.", "The hybrid's gaps of these glasses can miss those of real films by about 2 eV either way. Silica's is 9.9 eV against a measured 8.9 (Afanas'ev and Stesmans, 2000).", "The quick quench leaves defects in some films, such as molecules of water, or silicon with under four anions."], "caution": "Some of these results are doubtful; see the notes after them.", "this_stack": {"electron_barrier_ev": 2.496, "hole_barrier_ev": 0.509, "r2scan_gap_at_one_k_point_ev": 0.795}, "mean_of_all_stacks": {"electron_barrier_ev": 2.471, "hole_barrier_ev": 0.534, "percent_with_a_gap": 81.25}, "partly_crystallised": true, "strongest_bragg_peak_of_the_cations": 0.858, "closest_pair_across_without_hydrogen": {"atoms": "Se–O", "angstrom": 2.91}, "hydrogens_on_no_anion": 0, "oxygens_with_two_or_more_hydrogens": 0, "quench_ps": 15.3, "structure_from_learned_potential": {"lattice_angstrom": [[11.424, 0.0, 0.0], [-5.712, 9.894, 0.0], [0.0, 0.0, 25.579]], "sites_fractional": [["W", 0.1483, 0.6739, 0.0543], ["Se", 0.8111, 0.3387, 0.9887], ["Se", 0.8132, 0.3376, 0.1188], ["W", 0.3127, 0.0072, 0.0539], ["Se", 0.9786, 0.6723, 0.9913], ["Se", 0.9794, 0.6726, 0.1186], ["W", 0.1456, 0.1725, 0.0538], ["Se", 0.8114, 0.8369, 0.9889], ["Se", 0.812, 0.8387, 0.1193], ["W", 0.3134, 0.5067, 0.054], ["Se", 0.9786, 0.1709, 0.9884], ["Se", 0.9793, 0.1732, 0.1185], ["W", 0.4765, 0.8363, 0.0544], ["Se", 0.1463, 0.5068, 0.9887], ["Se", 0.1453, 0.505, 0.1181], ["W", 0.4787, 0.3382, 0.055], ["Se", 0.1455, 0.0057, 0.9888], ["Se", 0.1461, 0.007, 0.1193], ["W", 0.6454, 0.6714, 0.0548], ["Se", 0.3133, 0.3397, 0.9897], ["Se", 0.3114, 0.339, 0.1193], ["W", 0.8137, 0.0047, 0.054], ["Se", 0.4802, 0.6725, 0.989], ["Se", 0.4785, 0.6717, 0.1198], ["W", 0.6445, 0.1736, 0.0541], ["Se", 0.3129, 0.8407, 0.9892], ["Se", 0.313, 0.8407, 0.119], ["W", 0.8103, 0.5034, 0.0546], ["Se", 0.479, 0.1733, 0.9888], ["Se", 0.4787, 0.1717, 0.1198], ["W", 0.9791, 0.841, 0.0543], ["Se", 0.6439, 0.5039, 0.9903], ["Se", 0.6453, 0.5046, 0.1202], ["W", 0.9789, 0.3383, 0.053], ["Se", 0.6444, 0.0041, 0.9913], ["Se", 0.6441, 0.0052, 0.1178], ["Ca", 0.7502, 0.0996, 0.4233], ["O", 0.1098, 0.9321, 0.2711], ["O", 0.553, 0.1534, 0.5415], ["O", 0.1664, 0.1502, 0.6512], ["Ca", 0.8247, 0.5362, 0.7965], ["O", 0.8622, 0.5511, 0.5913], ["Ca", 0.9546, 0.4344, 0.6365], ["Ca", 0.5434, 0.4935, 0.7527], ["O", 0.6829, 0.477, 0.5008], ["O", 0.7402, 0.7503, 0.6301], ["Ca", 0.6448, 0.3664, 0.5842], ["O", 0.2526, 0.3149, 0.3672], ["O", 0.5204, 0.9847, 0.2922], ["Ca", 0.7472, 0.5957, 0.42], ["O", 0.1136, 0.584, 0.5246], ["Ca", 0.8312, 0.1226, 0.6734], ["O", 0.9767, 0.5847, 0.3065], ["O", 0.5549, 0.6508, 0.542], ["O", 0.1093, 0.4274, 0.2513], ["O", 0.5342, 0.5577, 0.4129], ["Ca", 0.977, 0.3475, 0.7725], ["O", 0.7917, 0.3552, 0.252], ["O", 0.9037, 0.4164, 0.841], ["Ca", 0.9149, 0.9025, 0.2516], ["O", 0.815, 0.7421, 0.3219], ["Ca", 0.6124, 0.2033, 0.3107], ["Ca", 0.8924, 0.9478, 0.3833], ["O", 0.416, 0.8251, 0.5811], ["O", 0.0289, 0.3156, 0.6852], ["Ca", 0.9677, 0.8461, 0.7684], ["Ca", 0.2447, 0.9589, 0.6967], ["Ca", 0.3377, 0.1178, 0.5372], ["Ca", 0.0943, 0.068, 0.8611], ["Ca", 0.4637, 0.4386, 0.4975], ["O", 0.8183, 0.8004, 0.463], ["Ca", 0.9779, 0.9472, 0.6338], ["O", 0.4785, 0.5619, 0.8277], ["O", 0.8966, 0.9852, 0.7197], ["Ca", 0.7814, 0.6858, 0.5481], ["Ca", 0.9019, 0.517, 0.5062], ["Ca", 0.0359, 0.7855, 0.3405], ["Ca", 0.6962, 0.2408, 0.8387], ["O", 0.2883, 0.518, 0.6195], ["O", 0.6217, 0.356, 0.7888], ["O", 0.5424, 0.4814, 0.285], ["Ca", 0.6865, 0.8051, 0.7129], ["O", 0.3932, 0.23, 0.4547], ["O", 0.9621, 0.1344, 0.4498], ["O", 0.4789, 0.0458, 0.8308], ["Ca", 0.1734, 0.1284, 0.3155], ["Ca", 0.3188, 0.5207, 0.4003], ["O", 0.6103, 0.8659, 0.8032], ["Ca", 0.3217, 0.6136, 0.5377], ["O", 0.6707, 0.8844, 0.3796], ["Ca", 0.1829, 0.2008, 0.4374], ["Ca", 0.1619, 0.8041, 0.5713], ["Ca", 0.4602, 0.35, 0.3639], ["Ca", 0.2702, 0.3878, 0.8266], ["Ca", 0.9228, 0.2364, 0.2716], ["O", 0.879, 0.0743, 0.5909], ["Ca", 0.7646, 0.17, 0.5469], ["Ca", 0.5094, 0.0438, 0.6229], ["Ca", 0.048, 0.3637, 0.4678], ["Ca", 0.9916, 0.5297, 0.2248], ["O", 0.3862, 0.1468, 0.3245], ["Ca", 0.3117, 0.9422, 0.2743], ["O", 0.25, 0.9089, 0.4904], ["O", 0.3001, 0.9998, 0.6126], ["Ca", 0.7561, 0.5169, 0.2904], ["Ca", 0.5452, 0.996, 0.7491], ["O", 0.0563, 0.2115, 0.8136], ["Ca", 0.4075, 0.1917, 0.7927], ["O", 0.5337, 0.0571, 0.4221], ["O", 0.8967, 0.9061, 0.8414], ["Ca", 0.1916, 0.6133, 0.3151], ["O", 0.0499, 0.7166, 0.8096], ["Ca", 0.3866, 0.7407, 0.662], ["Ca", 0.8981, 0.4261, 0.3725], ["O", 0.6804, 0.9658, 0.5068], ["Ca", 0.8247, 0.6225, 0.6711], ["Ca", 0.6099, 0.2674, 0.4562], ["Ca", 0.4041, 0.6839, 0.788], ["O", 0.3163, 0.2317, 0.8688], ["O", 0.2357, 0.3792, 0.5008], ["O", 0.0378, 0.794, 0.6859], ["O", 0.1951, 0.5175, 0.7711], ["Ca", 0.5899, 0.6726, 0.3338], ["O", 0.949, 0.0635, 0.3074], ["Ca", 0.2623, 0.8818, 0.8188], ["O", 0.7981, 0.1998, 0.3443], ["O", 0.7539, 0.0988, 0.8806], ["O", 0.2141, 0.7219, 0.2345], ["Ca", 0.1846, 0.2995, 0.5889], ["O", 0.828, 0.3062, 0.4752], ["O", 0.321, 0.8198, 0.7355], ["Ca", 0.0387, 0.8535, 0.466], ["Ca", 0.698, 0.7171, 0.8453], ["O", 0.4123, 0.3302, 0.5796], ["O", 0.3102, 0.7409, 0.8682], ["O", 0.1875, 0.018, 0.7821], ["O", 0.4708, 0.6277, 0.7059], ["Ca", 0.104, 0.6489, 0.7382], ["Ca", 0.4577, 0.86, 0.3697], ["Ca", 0.8306, 0.04, 0.8049], ["O", 0.3301, 0.3177, 0.7448], ["O", 0.685, 0.4016, 0.3706], ["Ca", 0.0225, 0.5995, 0.8809], ["O", 0.7451, 0.2503, 0.6275], ["O", 0.7573, 0.1733, 0.7582], ["Ca", 0.5424, 0.9246, 0.8768], ["O", 0.1068, 0.9914, 0.3964], ["O", 0.4688, 0.1238, 0.7056], ["O", 0.81, 0.606, 0.8806], ["Ca", 0.8946, 0.9918, 0.514], ["Ca", 0.1817, 0.6959, 0.4407], ["O", 0.0023, 0.8779, 0.5515], ["O", 0.8983, 0.4878, 0.7147], ["O", 0.8059, 0.0217, 0.2227], ["O", 0.7547, 0.6728, 0.7584], ["O", 0.1105, 0.497, 0.3981], ["Ca", 0.7084, 0.9904, 0.3025], ["O", 0.3899, 0.7269, 0.4552], ["O", 0.2447, 0.8209, 0.3599], ["Ca", 0.5114, 0.55, 0.6236], ["Ca", 0.6408, 0.8601, 0.5869], ["Ca", 0.6027, 0.7624, 0.4593], ["O", 0.396, 0.6589, 0.3326], ["O", 0.6017, 0.4337, 0.6667], ["O", 0.9617, 0.6477, 0.4317], ["Ca", 0.4634, 0.9344, 0.4984], ["Ca", 0.6833, 0.303, 0.7105], ["Ca", 0.3274, 0.0306, 0.4024], ["O", 0.602, 0.9299, 0.6693], ["Ca", 0.3861, 0.2416, 0.662], ["Ca", 0.2496, 0.4397, 0.7013], ["Ca", 0.1082, 0.1533, 0.7341], ["H", 0.2869, 0.7188, 0.217], ["H", 0.1926, 0.4461, 0.2353], ["H", 0.7468, 0.0098, 0.194], ["H", 0.4708, 0.4526, 0.2601], ["H", 0.7471, 0.533, 0.9023], ["H", 0.3762, 0.2688, 0.8981], ["H", 0.8286, 0.1471, 0.904], ["H", 0.3095, 0.6822, 0.8952]]}, "structure_after_r2scan": {"lattice_angstrom": [[11.424, 0.0, 0.0], [-5.712, 9.894, 0.0], [0.0, 0.0, 25.579]], "sites_fractional": [["W", 0.1395, 0.721, 0.0573], ["Se", 0.8023, 0.3842, 0.9906], ["Se", 0.8043, 0.3845, 0.1233], ["W", 0.3057, 0.0526, 0.0576], ["Se", 0.9717, 0.719, 0.9921], ["Se", 0.9715, 0.7179, 0.1229], ["W", 0.1386, 0.2201, 0.0568], ["Se", 0.8048, 0.8853, 0.9916], ["Se", 0.8048, 0.8843, 0.1225], ["W", 0.307, 0.5519, 0.0567], ["Se", 0.9708, 0.2175, 0.9912], ["Se", 0.9726, 0.2211, 0.1219], ["W", 0.4696, 0.8846, 0.0583], ["Se", 0.139, 0.5527, 0.9919], ["Se", 0.1381, 0.5509, 0.1204], ["W", 0.4716, 0.3851, 0.0577], ["Se", 0.1383, 0.0517, 0.9921], ["Se", 0.1379, 0.0532, 0.1225], ["W", 0.6389, 0.7185, 0.0574], ["Se", 0.3063, 0.3855, 0.9914], ["Se", 0.3048, 0.3855, 0.1227], ["W", 0.8056, 0.0519, 0.0575], ["Se", 0.4737, 0.7205, 0.992], ["Se", 0.4715, 0.7177, 0.123], ["W", 0.6391, 0.2207, 0.058], ["Se", 0.3055, 0.8871, 0.992], ["Se", 0.304, 0.8862, 0.1236], ["W", 0.805, 0.5502, 0.057], ["Se", 0.4725, 0.2192, 0.9923], ["Se", 0.4721, 0.2192, 0.1237], ["W", 0.971, 0.8851, 0.0573], ["Se", 0.6379, 0.5513, 0.9922], ["Se", 0.6395, 0.5517, 0.1231], ["W", 0.9685, 0.3839, 0.0557], ["Se", 0.6366, 0.0517, 0.9937], ["Se", 0.6382, 0.0524, 0.1231], ["Ca", 0.7538, 0.0906, 0.4198], ["O", 0.1104, 0.9094, 0.267], ["O", 0.5533, 0.1404, 0.5403], ["O", 0.1678, 0.1338, 0.6524], ["Ca", 0.8255, 0.5237, 0.7967], ["O", 0.8654, 0.5376, 0.5914], ["Ca", 0.9563, 0.4188, 0.637], ["Ca", 0.5445, 0.4817, 0.7523], ["O", 0.6836, 0.4631, 0.5002], ["O", 0.746, 0.7441, 0.6285], ["Ca", 0.6453, 0.3531, 0.5838], ["O", 0.2386, 0.294, 0.3589], ["O", 0.5297, 0.9767, 0.2879], ["Ca", 0.743, 0.5787, 0.4208], ["O", 0.1133, 0.5669, 0.5205], ["Ca", 0.8375, 0.1111, 0.6707], ["O", 0.9676, 0.5596, 0.3056], ["O", 0.5516, 0.634, 0.5412], ["O", 0.1123, 0.4187, 0.2467], ["O", 0.5328, 0.545, 0.4111], ["Ca", 0.9788, 0.3367, 0.7736], ["O", 0.7559, 0.3648, 0.2357], ["O", 0.9036, 0.4042, 0.8441], ["Ca", 0.9186, 0.8906, 0.2509], ["O", 0.8165, 0.7318, 0.3192], ["Ca", 0.6166, 0.1987, 0.3035], ["Ca", 0.8901, 0.9244, 0.3847], ["O", 0.4095, 0.8066, 0.5798], ["O", 0.0317, 0.3004, 0.6879], ["Ca", 0.9697, 0.8348, 0.7689], ["Ca", 0.2485, 0.947, 0.697], ["Ca", 0.3374, 0.1051, 0.5369], ["Ca", 0.1001, 0.0579, 0.8592], ["Ca", 0.4613, 0.422, 0.497], ["O", 0.8186, 0.7862, 0.4632], ["Ca", 0.9885, 0.9291, 0.6343], ["O", 0.4786, 0.5508, 0.829], ["O", 0.8983, 0.9724, 0.7198], ["Ca", 0.7824, 0.6739, 0.5478], ["Ca", 0.9018, 0.5037, 0.5058], ["Ca", 0.0343, 0.7658, 0.3389], ["Ca", 0.6976, 0.2258, 0.8373], ["O", 0.2828, 0.5035, 0.6196], ["O", 0.6231, 0.344, 0.7896], ["O", 0.5338, 0.4722, 0.2854], ["Ca", 0.6894, 0.793, 0.7108], ["O", 0.3906, 0.216, 0.4514], ["O", 0.9601, 0.1167, 0.4461], ["O", 0.4809, 0.0337, 0.8312], ["Ca", 0.1798, 0.0984, 0.3152], ["Ca", 0.3173, 0.5046, 0.3979], ["O", 0.6129, 0.8545, 0.8035], ["Ca", 0.3181, 0.5936, 0.536], ["O", 0.675, 0.8786, 0.3762], ["Ca", 0.1804, 0.1864, 0.4332], ["Ca", 0.1706, 0.7901, 0.5688], ["Ca", 0.4565, 0.3356, 0.3616], ["Ca", 0.27, 0.3766, 0.8263], ["Ca", 0.9932, 0.2394, 0.2975], ["O", 0.9268, 0.1188, 0.5841], ["Ca", 0.7685, 0.1626, 0.5452], ["Ca", 0.5117, 0.0322, 0.622], ["Ca", 0.0474, 0.3485, 0.4672], ["Ca", 0.9779, 0.5056, 0.2255], ["O", 0.3913, 0.1308, 0.3229], ["Ca", 0.3162, 0.9247, 0.2724], ["O", 0.2519, 0.8932, 0.4886], ["O", 0.3004, 0.9851, 0.6123], ["Ca", 0.7472, 0.5113, 0.2898], ["Ca", 0.5482, 0.9841, 0.7483], ["O", 0.0561, 0.1992, 0.8142], ["Ca", 0.4085, 0.18, 0.7931], ["O", 0.5366, 0.0425, 0.4216], ["O", 0.9001, 0.894, 0.8433], ["Ca", 0.192, 0.6023, 0.3121], ["O", 0.0491, 0.7035, 0.8118], ["Ca", 0.3848, 0.727, 0.6617], ["Ca", 0.8944, 0.4188, 0.3761], ["O", 0.6846, 0.953, 0.51], ["Ca", 0.8264, 0.609, 0.6705], ["Ca", 0.6073, 0.2527, 0.4552], ["Ca", 0.4071, 0.6738, 0.7875], ["O", 0.3174, 0.2247, 0.8717], ["O", 0.238, 0.3671, 0.496], ["O", 0.0386, 0.7822, 0.6878], ["O", 0.1971, 0.5067, 0.7728], ["Ca", 0.5905, 0.6655, 0.3328], ["O", 0.9572, 0.0389, 0.3109], ["Ca", 0.2641, 0.8683, 0.8192], ["O", 0.8081, 0.2008, 0.3395], ["O", 0.7563, 0.0852, 0.8834], ["O", 0.2115, 0.7089, 0.2295], ["Ca", 0.162, 0.2744, 0.5913], ["O", 0.8279, 0.2951, 0.471], ["O", 0.323, 0.8074, 0.7363], ["Ca", 0.0397, 0.8384, 0.4657], ["Ca", 0.6989, 0.7051, 0.8441], ["O", 0.4165, 0.3162, 0.5789], ["O", 0.318, 0.737, 0.872], ["O", 0.1892, 0.0058, 0.7836], ["O", 0.4718, 0.6163, 0.7057], ["Ca", 0.1052, 0.6378, 0.7397], ["Ca", 0.4629, 0.8502, 0.3668], ["Ca", 0.8326, 0.0267, 0.805], ["O", 0.3309, 0.3069, 0.7459], ["O", 0.6799, 0.3881, 0.3683], ["Ca", 0.0131, 0.589, 0.8837], ["O", 0.7449, 0.2357, 0.6279], ["O", 0.7595, 0.1618, 0.759], ["Ca", 0.5463, 0.9138, 0.8765], ["O", 0.1098, 0.9726, 0.3946], ["O", 0.4701, 0.1118, 0.7061], ["O", 0.8024, 0.5884, 0.8835], ["Ca", 0.8991, 0.9852, 0.5146], ["Ca", 0.183, 0.6793, 0.4381], ["O", 0.0057, 0.866, 0.5511], ["O", 0.9007, 0.4752, 0.7158], ["O", 0.8514, 0.0544, 0.2237], ["O", 0.756, 0.661, 0.7594], ["O", 0.1089, 0.4775, 0.3939], ["Ca", 0.7248, 0.9961, 0.2982], ["O", 0.3917, 0.7144, 0.453], ["O", 0.2469, 0.8069, 0.3558], ["Ca", 0.5063, 0.5312, 0.6223], ["Ca", 0.6259, 0.8339, 0.5851], ["Ca", 0.6031, 0.7497, 0.4584], ["O", 0.3946, 0.6465, 0.3309], ["O", 0.6033, 0.4231, 0.6672], ["O", 0.9614, 0.6324, 0.4291], ["Ca", 0.4651, 0.9208, 0.4975], ["Ca", 0.6847, 0.2905, 0.7102], ["Ca", 0.3302, 0.0151, 0.4024], ["O", 0.6046, 0.918, 0.6672], ["Ca", 0.3872, 0.229, 0.6613], ["Ca", 0.2517, 0.4297, 0.7022], ["Ca", 0.1088, 0.1431, 0.7339], ["H", 0.2851, 0.6994, 0.2158], ["H", 0.1934, 0.4424, 0.2274], ["H", 0.8006, 0.0678, 0.1967], ["H", 0.4542, 0.4443, 0.2647], ["H", 0.7309, 0.5038, 0.897], ["H", 0.3937, 0.279, 0.8938], ["H", 0.8418, 0.1482, 0.8988], ["H", 0.3096, 0.6604, 0.8909]]}, "definitions": "The barrier for holes is the channel's valence edge less the insulator's, and that for electrons is the insulator's conduction edge less the channel's. By our own rule, the glass's valence edge passes over one filled level for every 20 anions, which in oxides usually puts it 0.2 to 0.7 eV under the highest, and with nitrogen can put it further. Its conduction edge passes over up to as many empty levels that are spread over fewer than ten atoms.", "notes_on_the_results": {"caveats": ["Half or more of this design's stacks partly crystallised, so its mean barriers aren't those of a wholly amorphous insulator."]}, "run_times": ["r²SCAN and HSE06 on the channel in our DFT code, 2 runs (3 to 12 atoms): 24 to 45 s each on 16 vCPUs (AMD EPYC, Intel Xeon).", "melt, quench and vibrations of the glass with PET-MAD, 6 runs (112 atoms): 1,870 to 2,284 s each on 4 vCPUs (AMD EPYC).", "r²SCAN relaxation of the glass in our DFT code, 6 runs (112 atoms): 133 to 741 s each on 16 vCPUs (AMD EPYC).", "levels of the glass in our DFT code, once with HSE06 and twice with dielectric-dependent PBE0, 6 runs (112 atoms): 326 to 710 s each on 16 vCPUs (AMD EPYC, Intel Xeon).", "melt and quench of the film with PET-MAD, 16 runs (144 atoms): 1,936 to 2,620 s each on 4 vCPUs (AMD EPYC).", "relaxation of the sheet on the film with PET-MAD and D3, 16 runs (180 atoms): 167 to 619 s each on 4 vCPUs (AMD EPYC, Intel Xeon).", "r²SCAN+rVV10 relaxation of the stack in our DFT code, 16 runs (180 atoms): 101 to 288 s each on 16 vCPUs (AMD EPYC, Intel Xeon)."]}